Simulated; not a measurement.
{"formula": "AgSO3F", "space_group": "P2_1", "property": "point defect", "of": {"defect": "Cl on F's site", "site": ["F", "2a", 0.2587, 0.1233, 0.5315]}, "method": {"name": "r²SCAN supercell at one k-point, searched from several starting structures in PBEsol, corrected for its size, and set against HSE06's band edges", "program": "VASP 6.6.1, with our DFT code for the band edges and the permittivity, and pydefect 0.10.1 for the correction", "known_error": "This sort of defect wasn't checked systematically, but donors' levels deeper than 0.1 eV were 0.4 eV from measured ones on average, and anion vacancies' 0.6 eV; formation energies were 0.5 eV off for Schottky and Frenkel pairs, nearly all in halides, and a like calculation of neutral oxygen vacancies was 0.8 eV off."}, "notes": ["An electron that might trap itself beside it wasn't sought. Only the nearest neighbours are listed, so longer bonds may be left out.", "The remaining notes are on the crystal's structure and ground state.", "r²SCAN puts Cu's and Ag's filled d levels too high, so such a compound's gap is typically 0.8 to 1.5 eV too narrow, and can close."], "caution": "Some of these results are doubtful; see the notes after them.", "structure": {"cell": {"a": 5.402, "b": 8.205, "c": 7.57, "beta": 94.94}, "sites": [["Ag", "2a", 0.2074, 0, 0.1942], ["Ag", "2a", 0.2076, 0.5253, 0.2227], ["S", "2a", 0.2742, 0.2844, 0.6511], ["S", "2a", 0.3231, 0.7619, 0.8228], ["O", "2a", 0.0593, 0.2676, 0.7523], ["O", "2a", 0.2156, 0.6151, 0.8896], ["O", "2a", 0.2201, 0.9144, 0.8791], ["O", "2a", 0.2632, 0.4164, 0.5261], ["O", "2a", 0.4067, 0.2599, 0.1705], ["O", "2a", 0.488, 0.7646, 0.2457], ["F", "2a", 0.2396, 0.7582, 0.6177], ["F", "2a", 0.2587, 0.1233, 0.5315]], "relaxed_in": "r²SCAN", "starting_structure": "a calculated one from the Materials Project"}, "values": {"stable_charges": null, "transition_levels": null, "formation_energy_with_fermi_level_at_valence_band_top_eV": null, "formation_energy_with_fermi_level_in_mid_gap_eV": null}, "ground_state": {"method": "r²SCAN", "program": "our DFT code", "energy_above_hull_meV_per_atom": 0, "magnetic_order": "none"}, "notes_on_the_results": {"notes": ["Charges from +2 to −2 were calculated, in a supercell of 72 atoms whose images lie 9.7 Å apart. There, at one mean-value k-point, away from Γ, VASP relaxed 15 defect structures with PBEsol, and then, with r²SCAN, the best at each charge that the defect held. A relaxation stops, often at its first step in the second functional, once it is predicted to gain under 4 meV more in the first or 8 meV in the second, and that gain is counted. One that runs out of steps may have up to 50 meV left. The size correction (after Kumagai and Oba) uses a static permittivity of 5.6 to 6.3 by axis. Of two sites it is on the one that is lowest at a charge of 0, by 0.25 eV in PBEsol. Its other charges were started only there, and on another site its levels may differ.", "The band edges are HSE06's, by our DFT code, 4.4 eV apart. Aligned by the mean electrostatic potential, HSE06's valence-band top lies 0.96 eV below r²SCAN's, and its conduction-band bottom 0.57 eV above r²SCAN's, whose gap is 2.86 eV with the supercell's settings. Unless it is said below, a deep level stays put while those edges move, so its depth changes by that edge's shift.", "The defect's levels aren't settled, since at a charge of −2 the whole cell rearranged. Started from the same rearrangement, the perfect supercell gains nothing that matters in PBEsol, so the rearrangement is the defect's own, and reaches too far for this cell.", "The study goes on without counting those runs of the defect, so none of the numbers below is settled. That leaves no calculated state at a charge of −2, though one there may be stable. It may lie far lower, so any formation energy below may be far too high, and any charge beyond those that were calculated is a guess. As the Fermi level rises through the gap, the defect's charge goes from +1 to 0, then −1. (+1/0) lies 1.00 eV above the valence-band top and 3.40 eV below the conduction-band bottom: its hole traps itself on a single Ag (one with 5 O neighbours). That comes from the closed shell's own orbital, counted from the band edge, which avoids the self-interaction that spreads such a carrier. This level moves with that edge, so HSE06's shift is no part of its depth. This study doesn't try the perfect crystal, which may trap a hole as deeply by itself. (0/−1) lies 3.31 eV above the valence-band top and 1.08 eV below the conduction-band bottom.", "At a charge of 0, it has 1 S at 2.09 Å and 1 Ag at 2.62 Å, where F had 1 S at 1.60 Å and 1 Ag at 2.74 Å, and lies 0.3 Å off the site. At a charge of −1, with one unpaired electron and 68% of the atoms' spin on one S, one O and one Cl, it has 3 Ag at 2.48 to 2.79 Å, 1 S at 2.72 Å and 1 F at 2.89 Å, where F had 1 S at 1.60 Å and 1 F at 3.07 Å, and lies 0.7 Å off the site. At a charge of +1 the defect has the trapped hole. 75% of its orbital is on one Ag. The Ag's 5 bonds to O, of 2.40 to 2.49 Å, change by between −0.26 and +0.05 Å. The Ag moves 0.19 Å relative to those neighbours.", "Formation energy, not settled: 0.78 eV with the Fermi level in mid-gap (−0.21 eV at the valence-band top and −0.30 eV at the conduction-band bottom), under the conditions of growth that favour the defect most, with chemical potentials, counted from the elements at 0 K, of −1.20 eV for Cl and −2.62 eV for F, in equilibrium with Cl₂ gas at 1000 K and 1 bar, solid AgS₂ (structure by analogy), solid Ag₃SO₄ from our own calculations and solid Ag₂S₂O₇ from the Materials Project. Where the energy is below zero, the defect would form until it had moved the Fermi level.", "At a charge of −1 the defect can capture a hole from the valence-band top, which frees 3.31 eV. Its luminescence isn't settled, since its levels aren't, so these numbers are only for information. The atoms then move, by 11.3 amu^½ Å in mass-weighted distance, and give 1.87 eV to phonons, so the emission peaks at 1.44 eV. Of that relaxation, 0.35 eV is the correction for the cell's size, mostly for the ions' polarisation beyond it. The motion and its forces are only those within the cell. By the forces that set off that motion, the phonons' mean energy is 30 meV, and so the Huang–Rhys factor is 62. That makes the band 0.56 eV wide at half its height in the cold, and 0.77 eV at 300 K. The two states' parabolas cross 0.28 eV up, which is the classical barrier to capture without light. Any error in HSE06's gap passes into these energies.", "At a charge of −2 at least one starting structure didn't settle, or rearranged the whole cell, and is left out.", "These further numbers aren't settled. A state at a charge of −2 isn't counted, since the whole cell rearranged. If it is counted, then by r²SCAN's own states, at 0, −1 and −2, without the trapped one, (0/−2) lies 1.40 eV below the conduction-band bottom."]}, "run_times": {"this_property": ["Our DFT code, r²SCAN single point (24 atoms, 36 k-points): 24 s on 4 vCPUs (Intel Xeon 6975P-C).", "Our DFT code, HSE06 single point with band energies (24 atoms, 36 k-points, bands at 1 k-point): 2.5 min on 16 vCPUs (AMD EPYC).", "Our DFT code, r²SCAN single point with band energies (24 atoms, 60 k-points, bands at 4 k-points): 18 s on 4 vCPUs (AMD EPYC 9R45).", "Our DFT code, r²SCAN DFPT Γ-point phonons, permittivity and Born charges with their ground state (24 atoms, 36 k-points, further k-points of its own for the field's response): 7 s on one H100 GPU.", "pydefect, finite-size charge corrections, 21 runs: 2 to 5 s each on 4 vCPUs, summing to 63 s.", "Its runs, timed or not, include those on the perfect crystal, and any on an element, but not those behind its hull of competing phases."]}}